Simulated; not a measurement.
{"formula": "Pb2CrF7", "space_group": "P2_1/c", "property": "magnetic ordering temperature, exchange couplings and magnons", "method": {"name": "r²SCAN+U (U = 1 eV on Cr) fit to collinear orders' energies, with a classical Monte Carlo", "program": "The DFT code and UppASD 6.0.2", "known_error": "On oxides and fluorides with a U it was mostly too low, and came within a quarter of the measured ordering temperature for 7 of 9 in our first test but only 1 of 11 in a second, where it gave 0.1 to 2 times the measured one, and it was far too high for a ferromagnetic iodide."}, "notes": ["These values belong to the calculated collinear order, which may well not be the real one, and another order would have others.", "The couplings are from the energies of collinear orders, with the relaxed crystal held. 14 runs were made, in cells of up to 80 atoms. The k-meshes have 8 to 20 points.", "The Curie–Weiss temperature is much rougher than an ordering temperature, and can have the wrong sign where couplings compete.", "With the same couplings, quantum spins S would have mean-field and Curie–Weiss temperatures (S + 1)/S times as large as these classical ones.", "With a U the couplings and magnons may still be too strong. Classical spins order too low, which can hide that in the temperature.", "The values leave out spin–orbit coupling.", "The remaining notes are on the crystal's structure and ground state.", "In our tests on five chlorides and bromides, the gap in r²SCAN with a U was up to 1.5 eV too narrow. We have tested no fluoride, whose gap may be several eV too narrow.", "With spin–orbit coupling a gap in r²SCAN+U is usually too narrow, so it needn't be nearer the real one than the gap without.", "r²SCAN+U can choose the wrong magnetic order, or give one to a crystal that really has none."], "caution": "Some of these results are doubtful; see the notes after them.", "structure": {"cell": {"a": 5.47, "b": 11.262, "c": 9.47, "beta": 91.2}, "sites": [["Pb", "4e", 0.2181, 0.1896, 0.0558], ["Pb", "4e", 0.241, 0.5606, 0.1376], ["Cr", "4e", 0.3008, 0.6329, 0.7055], ["F", "4e", 0.04, 0.7403, 0.7566], ["F", "4e", 0.0862, 0.0022, 0.1964], ["F", "4e", 0.1178, 0.1125, 0.505], ["F", "4e", 0.2103, 0.674, 0.5161], ["F", "4e", 0.4029, 0.5952, 0.8948], ["F", "4e", 0.4421, 0.0352, 0.8565], ["F", "4e", 0.471, 0.2368, 0.288]], "relaxed_in": "r²SCAN+U (U = 1 eV on Cr)", "starting_structure": "a measured one from the Crystallography Open Database"}, "values": {"curie_temperature_K": null}, "ground_state": {"method": "r²SCAN+U", "program": "dft", "energy_above_hull_meV_per_atom": 0, "magnetic_order": "ferromagnetic", "kind_of_order_is_decided_in_this_method": false}, "notes_on_the_results": {"notes": ["The fit is too poor for any of the figures below to be given as a value. Such a misfit comes from couplings of more than two spins, from orbitals that are filled differently in different orders, or from longer couplings than could be fitted.", "They are fitted to E = −Σ J e·e over pairs of unit vectors, so a positive J favours parallel spins. There are 7 couplings, out to 6.7 Å, which take in those of longer bonds. Of the couplings, 2 are too small to tell from none, and taken as none. The fit misses the energies by 0.01 meV per spin, where those energies span 0.13 meV per spin. The spins are Cr 3.0 μB, by the orders' net moments.", "The chief couplings in meV, each with the first atom's number of such neighbours: Cr–Cr +0.02 (1 at 5.40 Å), +0.01 (2 at 5.42 Å), +0.02 (2 at 5.47 Å), +0.02 (2 at 6.09 Å), −0.05 (1 at 6.66 Å).", "All of one atom's couplings add up to: Cr +0.08 meV.", "Cooled in UppASD, the model ends in a spiral or canted state, 0.03 meV per spin below this order. That gain is 40.7% of the cooled state's energy. In that state the Cr–Cr pairs at 6.09 Å that are parallel in this order have a mean cosine of +0.54, and the Cr–Cr pairs at 6.66 Å that are parallel in this order have a mean cosine of −0.84.", "In a classical Monte Carlo (UppASD) the cooled state orders at 0.28 K, against 0.54 K in mean field. That state isn't the collinear order that was calculated. The Curie–Weiss temperature is +0.32 K for these classical spins.", "The remaining notes are on the crystal's structure and ground state.", "The magnetic order is undecided, since the lowest states are too close to rank with confidence.", "The gap depends on the order: in r²SCAN+U and on the same k-points, another state, with opposed spins and no net moment, has a gap that is 0.18 eV wider.", "The ground state's band edges weren't searched for again with spin–orbit coupling, so its gap with that may be too wide."]}, "run_times": {"this_property": ["r²SCAN+U single point, 14 runs (spin-polarised): from 20 s (40 atoms, 20 k-points) to 40 s (80 atoms, 12 k-points) on 16 vCPUs (AMD EPYC), summing to 7.1 min.", "UppASD, classical Heisenberg Monte Carlo temperature scan with the model's ground state (4 spins and 16 couplings per cell, supercells of some thousands of spins): 37 s on 16 vCPUs (AMD EPYC).", "Together these used 2.1 vCPU-hours."]}}